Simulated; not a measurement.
{"molecule": "Pt(MeCp)Me2(NH2)", "what": "The cross section and rate for the ionisation of amidodimethyl(methylcyclopentadienyl)platinum by electrons, with its polarisability, in the gas", "formula": "C8H15NPt", "ligands": {"MeCp": "methylcyclopentadienyl", "Me": "methyl", "NH2": "amido"}, "about": "Each species is calculated as one molecule in vacuum, in its lowest form found. Molecules are chosen to fill series, and some have never been made.", "method": {"structure": "The lowest form found of the neutral, a singlet, from starts that the learned potential OrbMol-v2 proposed. It was relaxed in ωB97X-D3(BJ), in PySCF.", "cross_section": "The binary-encounter-Bethe (BEB) model of Kim and Rudd (Phys. Rev. A 50, 3954), a formula with no fitted constant, on the binding and kinetic energies of Hartree–Fock orbitals from PySCF 2.15.1. Those are in def2-TZVP. The level with the largest share (67%) of the orbital that ωB97X-D3(BJ)'s ion lacks is moved to ωB97M-V's vertical ionisation energy, as is any that lies above that, and the others keep Hartree–Fock's energies, which are often too deep. The rates depend strongly on those levels, so they're rougher than the peak. It's the total over all the ions that a collision gives, but leaves out excitation followed by autoionisation. Orbitals of like energies are listed together. Atoms beyond Ne have that basis uncontracted, and SBKJC core potentials, after Huo and Kim (Chem. Phys. Lett. 319, 576). Ionisation from those cores is left out.", "on_G₀W₀'s_levels": "The same sum, on ωB97X-D3(BJ)'s orbitals in that basis, with their binding energies from PySCF's G₀W₀ (density-fitted, by analytic continuation), and with no level moved. Each estimates a band of the photoelectron spectrum, without spin–orbit coupling, though beyond about 20 eV a real band often breaks up into satellites. Levels that DFT puts deeper than 40 eV only keep DFT's energies, and are marked so. A level's make-up is Löwdin's, in the free atoms' orbitals.", "dipole_and_polarisability": "ωB97M-V without its VV10 term, in PySCF, with all electrons in x2c-TZVPPall and diffuse functions. The polarisability is the electronic part alone, from the dipole in small static fields."}, "checks_against_measurements": ["On 1 measured peak cross section of a transition metal's compound, BEB on Hartree–Fock's levels is off by 0.30 Å² (2.0%), but that is too few to judge. BEB on G₀W₀'s levels is off by 9.7%.", "The rates, and the cross sections away from the peak, aren't checked.", "On 23 measured first photoelectron bands of transition metals' compounds (mostly closed shells), G₀W₀ is off by a mean of 0.25 eV (2.6%) and at most 0.7 eV, which passes the limit of 5% that was set beforehand. Their deeper levels aren't checked.", "On 16 measured polarisabilities (of hydrides, halides, three metallocenes and OsO4), ωB97M-V is off by a mean of 0.31 Å³ (3.6%), which passes the limit of 6% that was set beforehand, as do its trends. It had no case like this one, so this counts as unchecked."], "vertical_ionisation_energy_eV": {"ωB97M-V": 7.98, "PBE0-D3(BJ)": 7.78, "r²SCAN-D4": 7.66, "B2GP-PLYP-D3(BJ)": 8.0}, "Hartree–Fock_orbitals_[binding_eV,kinetic_eV,electrons]": [[8.6, 35.2, 4, "moved to the ionisation energy"], [10.0, 50.0, 2], [11.1, 40.3, 2], [12.0, 54.8, 2], [12.3, 55.6, 2], [12.5, 44.7, 2], [13.1, 44.9, 2], [13.9, 33.6, 2], [14.1, 27.9, 2], [14.1, 42.5, 2], [14.2, 32.8, 2], [14.4, 38.0, 2], [14.8, 27.0, 2], [15.7, 34.6, 6], [15.9, 30.8, 4], [16.5, 26.0, 2], [16.6, 35.3, 2], [19.1, 32.7, 2], [20.2, 32.6, 2], [20.9, 35.4, 2], [24.3, 34.7, 2], [24.9, 35.8, 4], [26.7, 40.9, 2], [28.1, 38.8, 2], [29.1, 48.9, 2], [32.7, 37.6, 2], [71.9, 64.1, 6], [122.1, 49.1, 2], [305.9, 435.9, 16], [422.0, 602.0, 2]], "BEB_cross_section_Å²": {"8 eV": 0.0075, "10 eV": 0.877, "12 eV": 1.97, "15 eV": 4.37, "20 eV": 10.1, "30 eV": 18.8, "50 eV": 26.1, "70 eV": 27.7, "100 eV": 27.1, "200 eV": 21.7, "500 eV": 12.8, "1000 eV": 7.78}, "its_peak": {"eV": 76, "Å²": 27.8}, "BEB_rate_coefficient_for_Maxwellian_electrons_m³_per_s": {"kT = 2 eV": {"value": 1.1e-15, "with_the_methods'_highest_and_lowest_ionisation_energies": [1.1e-15, 1.3e-15]}, "kT = 3 eV": {"value": 7.1e-15, "with_the_methods'_highest_and_lowest_ionisation_energies": [7e-15, 7.8e-15]}, "kT = 5 eV": {"value": 4e-14, "with_the_methods'_highest_and_lowest_ionisation_energies": [4e-14, 4.2e-14]}, "kT = 10 eV": {"value": 1.9e-13, "with_the_methods'_highest_and_lowest_ionisation_energies": [1.9e-13, 2e-13]}}, "on_G₀W₀'s_levels": {"G₀W₀_levels_[binding_eV,kinetic_eV,electrons,make-up]": [[8.1, 40.7, 4, "60% C 2p, 22% N 2p"], [8.4, 52.3, 2, "37% Pt 5d, 30% N 2p"], [9.6, 49.8, 2, "44% Pt 5d, 29% C 2p"], [10.1, 47.3, 2, "44% Pt 5d, 38% C 2p"], [10.2, 53.2, 2, "62% Pt 5d, 26% C 2p"], [11.2, 40.9, 2, "44% C 2p, 26% Pt 5d"], [12.1, 42.7, 2, "54% C 2p, 29% Pt 5d"], [12.5, 37.7, 2, "60% C 2p, 23% H 1s"], [12.9, 41.4, 4, "58% C 2p"], [13.1, 30.3, 4, "52% C 2p, 36% H 1s"], [13.7, 28.1, 2, "67% C 2p, 27% H 1s"], [14.0, 33.7, 6, "53% C 2p, 25% H 1s"], [14.2, 32.7, 2, "52% C 2p, 22% H 1s"], [14.7, 30.3, 2, "64% C 2p, 29% H 1s"], [14.8, 25.9, 2, "76% C 2p"], [15.1, 35.0, 2, "48% N 2p, 28% H 1s"], [17.0, 34.3, 2, "58% C 2p, 20% H 1s"], [18.0, 32.1, 2, "51% C 2p, 25% H 1s"], [18.4, 36.1, 2, "50% C 2p, 24% C 2s"], [21.4, 37.3, 4, "49% C 2s, 32% H 1s"], [21.7, 34.6, 2, "51% C 2s, 37% H 1s"], [22.7, 41.7, 2, "54% C 2s, 30% C 2p"], [24.0, 39.6, 2, "58% C 2s, 25% C 2p"], [25.0, 49.6, 2, "60% N 2s, 29% H 1s"], [27.4, 38.1, 2, "63% C 2s, 25% C 2p"], [64.0, 64.6, 6, "99% Pt 5p", "DFT's"], [110.0, 50.3, 2, "96% Pt 5s", "DFT's"], [279.9, 435.5, 16, "99% C 1s", "DFT's"], [391.0, 601.5, 2, "100% N 1s", "DFT's"]], "BEB_cross_section_Å²": {"10 eV": 1.01, "12 eV": 2.68, "15 eV": 6.33, "20 eV": 13.5, "30 eV": 23.5, "50 eV": 31.2, "70 eV": 32.7, "100 eV": 31.6, "200 eV": 24.9, "500 eV": 14.6, "1000 eV": 8.82}, "its_peak": {"eV": 72, "Å²": 32.7}, "BEB_rate_coefficient_for_Maxwellian_electrons_m³_per_s": {"kT = 2 eV": 1.5e-15, "kT = 3 eV": 9.4e-15, "kT = 5 eV": 5.2e-14, "kT = 10 eV": 2.5e-13}, "agreement": "Its first level, at 8.06 eV, is 1% above ωB97M-V's vertical ionisation energy without its spin–orbit shift. Its peak is 18% above that on Hartree–Fock's levels, and its rate at kT = 3 eV is 33% above theirs."}, "in_ωB97M-V": {"dipole_moment_D": 1.71, "mean_polarisability_Å³": 21.3}, "atoms_in_ωB97X-D3(BJ)_Å": "Pt 0.000 0.000 0.000; C -1.797 0.847 -1.183; C -1.931 -0.572 -1.241; C -3.020 -1.378 -0.603; C -0.770 -1.096 -1.884; C 0.075 0.008 -2.253; C -0.558 1.207 -1.820; H -2.528 1.536 -0.762; H -2.726 -1.599 0.440; H -3.969 -0.822 -0.592; H -3.172 -2.328 -1.135; H -0.581 -2.148 -2.093; H 1.023 -0.057 -2.786; H -0.180 2.218 -1.965; C 0.629 1.546 1.189; H -0.214 2.231 1.371; H 1.441 2.099 0.692; H 1.000 1.177 2.156; C 1.863 -0.780 0.346; H 2.067 -0.856 1.423; H 1.924 -1.787 -0.097; H 2.633 -0.140 -0.111; N -0.656 -0.945 1.651; H 0.025 -1.644 1.937; H -0.686 -0.291 2.430", "run_times": ["ωB97X-D3(BJ) relaxations of a neutral species, with its vibrations, and its single points in four functionals and with spin–orbit coupling, and its ions at that structure, its Hartree–Fock orbitals and its dipole in small fields, in PySCF (25 atoms): 1,002 s on 16 vCPUs (AMD EPYC).", "ωB97X-D3(BJ) single points of a neutral and its cation, with the neutral's Hartree–Fock orbitals and G0W0 levels, in PySCF (25 atoms): 166 s on 16 vCPUs (AMD EPYC)."]}